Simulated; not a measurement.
{"formula": "CaLaCuSi3", "space_group": "Fmmm", "property": "optical response and colour of a metal", "method": {"name": "r²SCAN", "program": "dft", "known_error": "In our tests on 21 metals, its reflectance near 633 nm missed the measured one by 4 percentage points in the median, but by 19 to 28 in copper, TiN and AuAl₂, and in an earlier test by 38 in VN."}, "notes": ["The spectrum is that of independent particles, without local fields or spin–orbit coupling. The free electrons' damping isn't calculated, but taken as 0.1 eV. The transitions between bands are smeared by 0.1 eV, and their lifetimes, which would smooth peaks and dips, are left out.", "A reflectance is a flat surface's at normal incidence, and the colour is that of its mirror reflection in daylight. They and ε are means over polarisations. The film is free-standing and has that mean ε, and the sunlight is AM1.5G. The sphere is far smaller than the wavelength, and a value for a range is a mean over photon energy.", "r²SCAN misplaces the f levels of La, so the transitions from or to them are unreliable.", "The lowest plasmon is taken as the first energy at which ε₁ rises through zero with an ε₂ under 2, or under 5 if that zero is sharp. The strongest peak of energy loss can lie far higher. Over 8 eV ε₁ often grazes zero, so the plasmon can be many eV wide, and another zero could have counted. Its energy hasn't been tested against measurement."], "values": {"unscreened_plasma_energy_of_free_electrons_eV": 3.14, "least_unscreened_plasma_energy_over_polarisations_eV": 2.26, "polarisation_of_plasmon_and_onset": "along c", "lowest_plasmon_eV": 14.07, "interband_onset_eV": null, "reflectance_percent": {"450 nm": 45, "550 nm": 45, "633 nm": 42, "650 nm": 41}, "permittivity_at_633_nm": {"ε1": 9.7, "ε2": 14}, "interband_ε2": {"0.5 eV": 19, "0.75 eV": 18, "1 eV": 17, "1.25 eV": 12, "1.5 eV": 14, "2 eV": 15, "3 eV": 14, "5 eV": 8.3}, "colour_CIELAB": {"L*": 72, "a*": -3, "b*": -1, "C*": 3}, "sunlight_absorbed_by_an_opaque_piece_percent": 54, "daylight_through_a_10_nm_film_percent": 26, "width_of_hyperbolic_range_eV": 0.0, "absorption_of_a_small_sphere_in_water_um2_per_um3": {"400 to 700 nm": 12, "700 to 1350 nm": 6.6}, "mean_interband_ε2_from_800_to_2500_nm": 16}, "structure": {"cell": {"a": 8.114, "b": 8.81, "c": 13.989}, "sites": [["Ca", "8f", 0.25, 0.25, 0.25], ["La", "8h", 0, 0.2439, 0], ["Cu", "8i", 0, 0, 0.3325], ["Si", "8i", 0, 0, 0.1692], ["Si", "16n", 0.2455, 0, 0.4151]], "relaxed_in": "r²SCAN", "starting_structure": "a calculated one from the Open Quantum Materials Database"}, "ground_state": {"method": "r²SCAN", "program": "dft", "energy_above_hull_meV_per_atom": 1, "magnetic_order": "none"}, "notes_on_the_results": {"notes": ["The free electrons' plasma energy is 3.14 eV (3.2 along a, 2.3 along b and 3.8 along c). The plasmon is given for light polarised along c, where the crystal conducts best. That polarisation's ε₁ first rises through zero at 0.83 eV, but with an ε₂ of 19 that is too damped to count as a plasmon. The lowest zero that is sharp, or has little loss, is the plasmon at 14.07 eV.", "Up to 8 eV, the mean ε₂ of the transitions between bands has a local peak of 18 at 2.3 eV. For light polarised along c, the ε₂ of the transitions between bands is already over 1 at 0.3 eV, the lowest energy that is looked at, so no onset is given. A clear window, in which it stays under 1 just above the plasmon, is looked for only where the plasmon lies under 5 eV.", "At 633 nm, by axis, ε is 16 + 17i along a, 3.8 + 7.4i along b and 9.5 + 19i along c. Depending on the polarisation, it reflects 46% along a, 31% along b and 47% along c, a contrast of 17 points by the unrounded values.", "The absorption of a small sphere of it in water has no strong, clear peak between 0.5 and 5 eV, but rises to 58 μm² per μm³ by 5 eV. The sphere's plasmon needs ε₁ near −3.5 and a small ε₂.", "From 3.28 eV to 5.92 eV, ε₁ is negative for one polarisation and positive for another, and that is the widest of several such stretches. But to count as hyperbolic it has to be larger in size than ε₂ in both, and no such range is 0.05 eV wide. Within that stretch it comes nearest at 3.72 eV, where ε is −5.1 + 13i along a, 3.7 + 9.9i along b and −3.5 + 12i along c."]}, "run_times": {"this_property": ["r²SCAN single point with independent-particle optics (12 atoms, 256 k-points, 106 empty bands): 40 min on 4 vCPUs (AMD EPYC)."]}}